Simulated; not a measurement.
{"formula": "CoC4O4·4H2O", "space_group": "C2/c", "property": "band gap and magnetic moments under pressure", "method": {"name": "r²SCAN+U+rVV10 (U = 2.3 eV on Co), from cells of slightly less and more volume with the shape and atoms relaxed, at 0 K", "program": "dft", "known_error": "In our tests of r²SCAN on nine mostly stiff crystals without moments, the gap's dE/d ln V was on average 1.0 eV from the measured one and its dE/dP 7 meV per GPa, though a soft crystal's error per GPa can be many times that, and those tests say nothing of a magnet's slopes."}, "notes": ["Its molecules, chains or layers are only weakly bound to one another, so the modulus, and any slope per GPa, is rough.", "The remaining notes are on the crystal's structure and ground state.", "In our tests on oxides, the gap in r²SCAN with a U missed measured ones by 0.5 eV on average, and was about as often too wide as too narrow.", "r²SCAN+U+rVV10 can choose the wrong magnetic order, or give one to a crystal that really has none."], "caution": "The crystal's structure or ground state is in some doubt; see the notes after the results.", "values": {"gap_slope_with_pressure_meV_per_GPa": -132, "gap_slope_with_log_volume_eV": 3.15, "least_direct_gap_slope_with_log_volume_eV": 3.15, "log_moment_slope_with_log_volume": -0.01, "hydrostatic_bulk_modulus_GPa": 23.8}, "structure": {"cell": {"a": 8.705, "b": 13.461, "c": 6.577, "beta": 99.26}, "sites": [["Co", "4c", 0.25, 0.25, 0], ["H", "8f", 0.1012, 0.2498, 0.6089], ["H", "8f", 0.1374, 0.125, 0.2468], ["H", "8f", 0.1497, 0.0653, 0.0495], ["H", "8f", 0.2027, 0.1517, 0.6238], ["C", "8f", 0.0252, 0.425, 0.9968], ["C", "8f", 0.1168, 0.483, 0.5028], ["O", "8f", 0.0501, 0.3336, 0.9931], ["O", "8f", 0.1205, 0.1312, 0.0979], ["O", "8f", 0.1858, 0.2139, 0.6938], ["O", "8f", 0.2568, 0.4607, 0.5048]], "relaxed_in": "r²SCAN+U+rVV10 (U = 2.3 eV on Co)", "starting_structure": "a measured one from the Crystallography Open Database"}, "ground_state": {"method": "r²SCAN+U+rVV10", "program": "dft", "energy_above_hull_meV_per_atom": 148, "band_gap_eV": 2.68, "magnetic_order": "antiferromagnetic", "kind_of_order_is_decided_in_this_method": false}, "notes_on_the_results": {"notes": ["With 2% less and more volume (steps of 0.02 in ln V), and the shape and atoms relaxed, in the same magnetic order, the pressure changes by +0.52 and −0.43 GPa, which is a bulk modulus of 23.8 GPa. Each 1% of volume changes a by 0.71%, b by −0.14% and c by 0.51%, and the angles too.", "The r²SCAN+U+rVV10 gap changes by −64 meV when squeezed and by +62 meV when stretched, so dE/d ln V is 3.15 eV and dE/dP is −132.3 meV per GPa.", "The gap stays direct, so the least direct gap has nearly the same slope.", "The integral of the spin density's size, which is 0.15 μB per atom, changes by +0.01% when squeezed and by −0.02% when stretched, so d ln m/d ln V is −0.01.", "The remaining notes are on the crystal's structure and ground state.", "The magnetic order is undecided, since the lowest states are too close to rank with confidence.", "The gap depends on the order: in r²SCAN+U+rVV10 and on the same k-points, another state, with a net moment of 3.0 μB per formula unit, has a gap that is 0.09 eV narrower."]}, "run_times": {"this_property": ["r²SCAN+U+rVV10 relaxation in a fixed cell, 9 runs (42 atoms, 120 k-points, spin-polarised): from 56 s (1 step) to 3.1 min (7 steps) on 16 vCPUs (AMD EPYC), summing to 20 min.", "r²SCAN+U+rVV10 single point with band energies, 3 runs (42 atoms, 120 k-points, bands at 76 k-points, spin-polarised): 60 to 70 s each on 16 vCPUs (AMD EPYC), summing to 3.2 min.", "Together these used 6.1 vCPU-hours."]}}